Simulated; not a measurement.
{"formula": "Zr5Co19P12", "space_group": "P-62m", "property": "electric field gradients and quadrupole couplings", "method": {"name": "r²SCAN", "program": "dft", "known_error": "In our tests on 74 crystals, none a known magnet or with a U, 83 quadrupole couplings lay typically 10% from the measured ones, but small ones can be far off, and in four salts with nearly degenerate d orbitals Fe's Mössbauer splittings were mostly 1.6 to 3 times too large."}, "notes": ["The gradients are for atoms at rest. Vzz is the tensor's principal value of largest size. A coupling is the size of eQVzz/h, for the isotope's tabulated quadrupole moment Q (Stone, IAEA, INDC(NDS)-0833, 2021). A site's number counts its element's sites in the structure's order.", "The gradients are those of the magnetic state, whose order, uneven filling of the orbitals or slight distortion can give a site a gradient or an asymmetry that the structure's symmetry forbids. Where it makes a site's atoms differ, the largest is given. An NQR line leaves out the hyperfine field of that order, which would split it.", "The remaining notes are on the crystal's structure and ground state.", "r²SCAN can give a metal moments that are too large, or that the real one lacks, and can choose the wrong order."], "caution": "Some of these results are doubtful; see the notes after them.", "structure": {"cell": {"a": 11.716, "c": 3.605}, "sites": [["Zr", "2c", "1/3", "2/3", 0], ["Zr", "3g", 0.1845, 0, 0.5], ["Co", "1a", 0, 0, 0], ["Co", "3f", 0.5521, 0, 0], ["Co", "3g", 0.7157, 0, 0.5], ["Co", "6j", 0.1792, 0.8013, 0], ["Co", "6k", 0.1256, 0.4842, 0.5], ["P", "3f", 0.3627, 0, 0], ["P", "3f", 0.8222, 0, 0], ["P", "6k", 0.1677, 0.6858, 0.5]], "relaxed_in": "r²SCAN", "starting_structure": "a calculated one from the Materials Project"}, "values": {"sites": {"Zr1": {"Vzz_1e21_V_per_m2": 0.08, "asymmetry": 0.0, "isotope": "91Zr", "quadrupole_coupling_size_MHz": 0.354, "highest_NQR_line_MHz": 0.106}, "Zr2": {"Vzz_1e21_V_per_m2": 0.81, "asymmetry": 0.31, "isotope": "91Zr", "quadrupole_coupling_size_MHz": 3.45, "highest_NQR_line_MHz": 1.02}, "Co1": {"Vzz_1e21_V_per_m2": 1.23, "asymmetry": 0.0, "Vzz_axis": "along c", "isotope": "59Co", "quadrupole_coupling_size_MHz": 12.5, "highest_NQR_line_MHz": 2.68}, "Co2": {"Vzz_1e21_V_per_m2": -6.19, "asymmetry": 0.57, "Vzz_axis": "at right angles to c (towards a neighbouring P)", "isotope": "59Co", "quadrupole_coupling_size_MHz": 62.9, "highest_NQR_line_MHz": 13.0}, "Co3": {"Vzz_1e21_V_per_m2": -2.25, "asymmetry": 0.5, "Vzz_axis": "at right angles to c", "isotope": "59Co", "quadrupole_coupling_size_MHz": 22.9, "highest_NQR_line_MHz": 4.77}, "Co4": {"Vzz_1e21_V_per_m2": -1.2, "asymmetry": 0.89, "Vzz_axis": "at right angles to c", "isotope": "59Co", "quadrupole_coupling_size_MHz": 12.2, "highest_NQR_line_MHz": 2.39}, "Co5": {"Vzz_1e21_V_per_m2": -0.8, "asymmetry": 0.69, "Vzz_axis": "at right angles to c (towards a neighbouring P)", "isotope": "59Co", "quadrupole_coupling_size_MHz": 8.13, "highest_NQR_line_MHz": 1.65}, "P1": {"Vzz_1e21_V_per_m2": -0.5, "asymmetry": 0.49}, "P2": {"Vzz_1e21_V_per_m2": -2.84, "asymmetry": 0.68}, "P3": {"Vzz_1e21_V_per_m2": -2.53, "asymmetry": 0.09}}}, "ground_state": {"method": "r²SCAN", "program": "dft", "energy_above_hull_meV_per_atom": 0, "magnetic_order": "ferromagnetic"}, "notes_on_the_results": {"notes": ["By Löwdin's projections, Co1's d orbitals hold 8.04 electrons, and dxy + dx²−y² − (dxz + dyz)/2 − dz² is −0.18, with z along the axis of Vzz; Co2's d orbitals hold 7.87 electrons, and dxy + dx²−y² − (dxz + dyz)/2 − dz² is −0.10, with z along the axis of Vzz; Co3's d orbitals hold 8.03 electrons, and dxy + dx²−y² − (dxz + dyz)/2 − dz² is −0.08, with z along the axis of Vzz. These counts move charge from anions to cations, so they compare only between sites with like neighbours, and to about 0.03 electron. A positive imbalance makes Vzz more positive, but uneven p orbitals, which aren't counted, often outweigh it.", "At Zr1, Zr2, P1, P2 and P3, a coarser mesh of k-points may change the gradient by up to a quarter, or by 0.04 × 10²¹ V/m² where it is small.", "Where the asymmetry is near 1, Vzz's sign and axis say little."]}, "run_times": {"this_property": ["r²SCAN single point with electric field gradients, 2 runs (36 atoms, spin-polarised): 5.3 min (192 k-points) and 8.3 min (350 k-points) on 16 vCPUs (Intel Xeon).", "r²SCAN single point (36 atoms, 350 k-points, spin-polarised): 10 min on 16 vCPUs (Intel Xeon).", "Together these used 6.3 vCPU-hours."]}}